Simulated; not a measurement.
{"formula": "Sr4AsPCl2", "space_group": "P2/m", "property": "refractive index and optical absorption", "method": {"name": "r²SCAN+rVV10 by independent particles, moved to HSE06's gap, without excitons, local fields, phonons or spin–orbit coupling", "program": "dft", "known_error": "In our tests on 54 crystals with direct gaps over 1.2 eV, it missed the refractive index measured below the gap by 3% on average, while Abbe numbers were about a quarter too high, and absorption near the edge was often only half the measured."}, "notes": ["The onsets share the error of HSE06's gap. In our tests on 150 semiconductors to which it gave 1 to 4 eV, HSE06 missed the measured gap by 0.3 eV on average, and was up to about 1 eV too narrow in ionic ones.", "The remaining notes are on the crystal's structure and ground state.", "The gap in r²SCAN+rVV10 is typically 20 to 30% too narrow, by our tests."], "caution": "Some of these results are doubtful; see the notes after them.", "structure": {"cell": {"a": 7.465, "b": 4.451, "c": 7.711, "beta": 110.14}, "sites": [["Sr", "2m", 0.223, 0, 0.7377], ["Sr", "2n", 0.2242, 0.5, 0.2448], ["As", "1a", 0, 0, 0], ["P", "1f", 0, 0.5, 0.5], ["Cl", "1e", 0.5, 0.5, 0], ["Cl", "1g", 0.5, 0, 0.5]], "relaxed_in": "r²SCAN+rVV10", "starting_structure": "a calculated one from the Alexandria database"}, "values": {"refractive_index_at_long_wavelengths": 2.28, "electronic_permittivity": 5.19, "refractive_index_at_589_nm": 2.62, "refractive_index_at_589_nm_by_polarisation": {"perpendicular to the bc plane": 2.51, "along c": 2.66, "along b": 2.68}, "birefringence_at_long_wavelengths": 0.019, "birefringence_at_589_nm": 0.173, "abbe_number": null, "onset_of_direct_absorption_at_1_per_μm_eV": 2.22, "onset_above_band_gap_eV": 0.2, "onset_of_direct_absorption_at_10_per_μm_eV": 2.55, "direct_absorption_at_589_nm_per_μm": 0.32, "efficiency_of_an_ideal_solar_cell_0.5_μm_thick_by_direct_absorption_percent": 17.7}, "ground_state": {"method": "r²SCAN+rVV10", "program": "dft", "energy_above_hull_meV_per_atom": 19, "magnetic_order": "none"}, "notes_on_the_results": {"notes": ["Every transition is moved up by 0.45 eV, which makes the least direct gap 2.02 eV, as in HSE06. That is also its band gap.", "The transition across r²SCAN+rVV10's least direct gap, at Γ, is weak: its Kane energy 2|p|²/m is 0.22 eV, as a mean over polarisations. The first transition at that point whose mean Kane energy is 1 eV or more lies 0.25 eV higher.", "Some polarisation reaches 1 per μm at 2.12 eV, and at 2.48 eV all of them do, a spread of 0.36 eV. The first polarisation lies along b and the last perpendicular to the bc plane, 90° apart.", "Up to 9 eV, the mean ε₂, smoothed by 0.1 eV, has 5 peaks, of which the lowest in energy and the most prominent are 3.5 at 3.0 eV, 5.9 at 4.4 eV, 5.4 at 6.5 eV and 5.1 at 7.4 eV.", "Light of 589 nm lies above the direct gap, so the index there is the real part of a complex one, which we haven't tested and which can change fast with the wavelength. The mean index rises by 0.2939 from 656 to 486 nm, for an Abbe number of 5.5, which doesn't count, since the crystal absorbs at or near those wavelengths.", "Sunlight (AM1.5G) offers 14.1 mA/cm² above the band gap of 2.02 eV, of which a film 500 nm thick on a mirror, with no reflection at its front, absorbs 11.2. With only the radiative loss of a perfect absorber with that gap, a film's efficiency would be 17.7%."]}, "run_times": {"this_property": ["HSE06 single point with band energies (8 atoms, 45 k-points, bands at 8 k-points): 24 s on 16 vCPUs (Intel Xeon).", "r²SCAN+rVV10 single point with independent-particle optics (8 atoms, 80 k-points, 100 bands, k·p interpolation between the k-points): 2.3 min on 4 vCPUs (Intel Xeon).", "r²SCAN+rVV10 single point with independent-particle optics (8 atoms, 80 k-points, 1 k-point for the optics, 36 empty bands): 61 s on 4 vCPUs (Intel Xeon).", "Together these used 20 vCPU-minutes."]}}